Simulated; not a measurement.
{"formula": "SrRuSi3", "space_group": "I4mm", "property": "relaxed structure and formation energy", "method": {"name": "r²SCAN", "program": "dft", "known_error": "On alloys and other crystals with few anions or none in our tests, it missed measured formation enthalpies by 0.05 eV per atom and volumes by 1.5% on average. Its competing phases and elements may have used any of our builds. Put on one zero, their energies agreed within 0.13 meV per atom in nine of ten, but about one magnetic run in fifty ended in another state."}, "notes": ["A learned potential took the relaxation's first steps, and DFT finished it. No distortion of lower symmetry was looked for, except any that an order of spins or orbitals brings, so the crystal may be unstable against one.", "The hull is built from a list of measured and predicted phases of these elements, in the same method. Most of those were relaxed by a learned potential and then loosely by DFT, which in a few left the potential's cell as it was.", "In our tests the cohesive energies of 22 transition metals missed by 0.4 eV per atom on average, and a compound carries its elements' errors in proportion.", "The states at the Fermi level are averaged over about 0.1 eV.", "A label such as Si1 counts that element's sites, in the structure's order.", "The formation energy is relative to fcc Sr (ferromagnetic in r²SCAN, unlike the real metal; the moments lower that metal by about 8 meV per Sr atom), hcp Ru and diamond Si.", "Our list of phases has no other structure of this formula, so none was compared."], "structure": {"cell": {"a": 4.235, "c": 10.124}, "sites": [["Sr", "2a", 0, 0, 0], ["Ru", "2a", 0, 0, 0.3497], ["Si", "2a", 0, 0, 0.5904], ["Si", "4b", 0, 0.5, 0.2413]], "relaxed_in": "r²SCAN", "before_relaxation": {"source": "a calculated one from the Alexandria database", "space_group": "I4mm", "cell": {"a": 4.256, "c": 10.148}, "sites": [["Sr", "2a", 0, 0, 0], ["Ru", "2a", 0, 0, 0.3502], ["Si", "2a", 0, 0, 0.5911], ["Si", "4b", 0, 0.5, 0.2422]]}}, "values": {"formation_energy_eV_per_atom": -0.453, "energy_above_hull_meV_per_atom": 105, "cohesive_energy_eV_per_atom": 4.87, "band_gap_eV": 0.0, "states_at_fermi_level_per_eV_per_atom": 0.41, "unenhanced_sommerfeld_coefficient_mJ_per_K2_per_mol_of_atoms": 0.96, "density_g_per_cm3": 4.99, "volume_Å3_per_atom": 18.15, "magnetic_order": "none", "dimensions_of_bonding": 3, "is_polar": true, "nearest_neighbours_Å": {"Ru–Si": 2.38, "Sr–Si": 3.13}, "neighbours": {"Sr": "12 Si (4 at 3.13, 4 at 3.23 and 4 at 3.37 Å) and 4 Ru at 3.36 Å", "Ru": "5 Si (4 at 2.38 and 1 at 2.44 Å) and 4 Sr at 3.36 Å", "Si1": "1 Ru at 2.44 Å, 4 Si at 2.61 Å and 4 Sr at 3.13 Å", "Si2": "2 Ru at 2.38 Å, 2 Si at 2.61 Å and 4 Sr (2 at 3.23 and 2 at 3.37 Å) [4 more Si at 2.99 Å]"}, "lowest_mixture_of_other_formulas": [{"formula": "RuSi2", "space_group": "Cmce", "share_of_atoms": 0.6, "formation_energy_eV_per_atom": -0.566, "structure_is_from": "the Materials Project"}, {"formula": "SrSi", "space_group": "Cmcm", "share_of_atoms": 0.4, "formation_energy_eV_per_atom": -0.547, "structure_is_from": "the Materials Project"}], "energy_above_that_mixture_meV_per_atom": 105}, "notes_on_the_results": {"notes": ["No lower state came from starting with parallel or opposed spins."]}, "run_times": {"relaxation_and_ground_state": ["The learned potential PET-MAD, first guess at the structure, which DFT may not use (5 atoms): 12 s on 4 vCPUs (AMD EPYC).", "r²SCAN single point, 10 runs: from 5 s (5 atoms, 400 k-points, light settings) to 18 s (10 atoms, 216 k-points, spin-polarised, light settings) on 4 vCPUs (AMD EPYC), summing to 78 s.", "r²SCAN single point (10 atoms, 256 k-points, spin-polarised, light settings): 10 s on 16 vCPUs (AMD EPYC).", "r²SCAN relaxation, 2 runs (5 atoms): 12 s (400 k-points, 5 steps) and 13 s (972 k-points, 3 steps) on 4 vCPUs (AMD EPYC).", "r²SCAN single point with band energies (5 atoms, 512 k-points, bands at 210 k-points): 14 s on 4 vCPUs (AMD EPYC).", "Together these used 11 vCPU-minutes."]}}